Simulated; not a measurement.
{"formula": "CsBa2Mn2H11", "space_group": "I4/mmm", "property": "electric field gradients and quadrupole couplings", "method": {"name": "r²SCAN", "program": "dft", "known_error": "In our tests on 74 crystals, none a known magnet or with a U, 83 quadrupole couplings lay typically 10% from the measured ones, but small ones can be far off, and in four salts with nearly degenerate d orbitals Fe's Mössbauer splittings were mostly 1.6 to 3 times too large."}, "notes": ["The gradients are for atoms at rest. Vzz is the tensor's principal value of largest size. A coupling is the size of eQVzz/h, for the isotope's tabulated quadrupole moment Q (Stone, IAEA, INDC(NDS)-0833, 2021). A site's number counts its element's sites in the structure's order.", "The gradients are those of the magnetic state, whose order, uneven filling of the orbitals or slight distortion can give a site a gradient or an asymmetry that the structure's symmetry forbids. Where it makes a site's atoms differ, the largest is given. An NQR line leaves out the hyperfine field of that order, which would split it.", "Our tests had no ²H.", "The remaining notes are on the crystal's structure and ground state.", "r²SCAN can give a metal moments that are too large, or that the real one lacks, and can choose the wrong order."], "caution": "The crystal's structure or ground state is in some doubt; see the notes after the results.", "values": {"sites": {"Cs": {"Vzz_1e21_V_per_m2": -2.6, "asymmetry": 0.0, "isotope": "133Cs", "quadrupole_coupling_size_MHz": 0.215, "highest_NQR_line_MHz": 0.046}, "Ba": {"Vzz_1e21_V_per_m2": 1.77, "asymmetry": 0.0, "isotope": "137Ba", "quadrupole_coupling_size_MHz": 10.1, "highest_NQR_line_MHz": 5.04}, "Mn": {"Vzz_1e21_V_per_m2": 2.9, "asymmetry": 0.0, "Vzz_axis": "along c (towards a neighbouring H)", "isotope": "55Mn", "quadrupole_coupling_size_MHz": 23.1, "highest_NQR_line_MHz": 6.94}, "H1": {"Vzz_1e21_V_per_m2": 1.14, "asymmetry": 0.0, "isotope": "2H", "quadrupole_coupling_size_MHz": 0.078, "highest_NQR_line_MHz": 0.059}, "H2": {"Vzz_1e21_V_per_m2": 0.37, "asymmetry": 0.0, "isotope": "2H", "quadrupole_coupling_size_MHz": 0.026, "highest_NQR_line_MHz": 0.019}, "H3": {"Vzz_1e21_V_per_m2": 0.56, "asymmetry": 0.11, "isotope": "2H", "quadrupole_coupling_size_MHz": 0.039, "highest_NQR_line_MHz": 0.03}}}, "structure": {"cell": {"a": 5.906, "c": 14.531}, "sites": [["Cs", "2a", 0, 0, 0], ["Ba", "4d", 0, 0.5, 0.25], ["Mn", "4e", 0, 0, 0.3789], ["H", "2b", 0, 0, 0.5], ["H", "4e", 0, 0, 0.2549], ["H", "16m", 0.2061, 0.2061, 0.3679]], "relaxed_in": "r²SCAN", "starting_structure": "a calculated one, made by putting other elements into a structure from the Materials Project or the Crystallography Open Database and relaxing it with the learned potential PET-OMat"}, "ground_state": {"method": "r²SCAN", "program": "dft", "energy_above_hull_meV_per_atom": 35, "magnetic_order": "ferromagnetic"}, "notes_on_the_results": {"notes": ["By Löwdin's projections, Mn's d orbitals hold 5.31 electrons, and dxy + dx²−y² − (dxz + dyz)/2 − dz² is −0.01, with z along the axis of Vzz. These counts move charge from anions to cations, so they compare only between sites with like neighbours, and to about 0.03 electron. A positive imbalance makes Vzz more positive, but uneven p orbitals, which aren't counted, often outweigh it.", "At Cs, Ba, H1, H2 and H3, a coarser mesh of k-points may change the gradient by up to a quarter, or by 0.04 × 10²¹ V/m² where it is small.", "The remaining notes are on the crystal's structure and ground state.", "The ground state's bands, in r²SCAN, touch or overlap only slightly, and that functional can close a real gap."]}, "run_times": {"this_property": ["r²SCAN single point with electric field gradients, 2 runs (16 atoms, spin-polarised): 25 s (392 k-points) and 47 s (864 k-points) on 16 vCPUs (Intel Xeon).", "r²SCAN single point (16 atoms, 512 k-points, spin-polarised): 33 s on 16 vCPUs (Intel Xeon).", "Together these used 28 vCPU-minutes."]}}